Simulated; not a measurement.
{"formula": "ZnTiO3", "space_group": "R-3c", "property": "Seebeck coefficient against doping and temperature", "of": {"carriers": "electrons"}, "method": {"name": "Boltzmann equation at a constant relaxation time, on r²SCAN's bands with spin–orbit coupling", "program": "The DFT code and BoltzTraP2 26.3.1", "known_error": "In our only tests with gaps over 1 eV in r²SCAN, on three oxides and TiCoSb, whose gaps reach 2.2 eV, it fell short of all 14 measured coefficients, typically by a third."}, "notes": ["BoltzTraP2 interpolated the bands from 292 k-points that symmetry leaves distinct, and misses further points near the edges by about 3 meV.", "Each mass is that of one parabolic band with as many electrons and the same conductivity or Seebeck coefficient.", "The values without an axis are for grains of all orientations side by side.", "While one sign of carrier conducts, the coefficient depends on how the relaxation time changes with energy, and not on its length. The second set of values has scattering in proportion to the density of states, which in doped crystals missed measurements by more, nearly always falling short, and sometimes had the wrong sign.", "Doping only moves the Fermi level in the static crystal's bands, which is crude at 10²¹ per cm³. Phonon drag and polarons are left out, and whether the crystal can be so doped or so heated isn't calculated.", "The remaining notes are on the crystal's structure and ground state.", "The gap in r²SCAN is typically 20 to 30% too narrow, by our tests."], "caution": "Some of these results are doubtful; see the notes after them.", "values": {"net_doping_per_cm3": [1e+18, 1e+19, 1e+20, 1e+21], "seebeck_coefficient_microvolt_per_K": {"300 K": [-715, -517, -321, -138], "600 K": [-789, -591, -393, -198], "900 K": [-827, -628, -430, -233]}, "seebeck_coefficient_with_scattering_by_density_of_states_microvolt_per_K": {"300 K": [-655, -458, -266, -114], "600 K": [-757, -559, -362, -176], "900 K": [-800, -601, -403, -208]}, "seebeck_coefficient_by_axis_microvolt_per_K": {"a": {"300 K": [-717, -519, -323, -140], "600 K": [-792, -594, -396, -201], "900 K": [-830, -632, -434, -237]}, "c": {"300 K": [-713, -515, -319, -136], "600 K": [-786, -587, -389, -194], "900 K": [-822, -624, -426, -228]}}, "conductivity_over_relaxation_time_1e18_per_ohm_m_s": {"300 K": [0.022, 0.22, 2.2, 21], "600 K": [0.02, 0.2, 2.0, 19], "900 K": [0.018, 0.18, 1.8, 18]}, "conductivity_over_relaxation_time_by_axis_1e18_per_ohm_m_s": {"a": {"300 K": [0.019, 0.19, 1.9, 18], "600 K": [0.017, 0.17, 1.7, 17], "900 K": [0.016, 0.16, 1.6, 16]}, "c": {"300 K": [0.029, 0.29, 2.9, 27], "600 K": [0.025, 0.25, 2.5, 24], "900 K": [0.023, 0.23, 2.2, 22]}}, "fermi_level_above_the_conduction_band_bottom_eV": {"300 K": [-0.15, -0.09, -0.03, 0.05], "600 K": [-0.35, -0.24, -0.11, 0.02], "900 K": [-0.58, -0.4, -0.22, -0.02]}, "conductivity_mass_in_electron_masses": {"300 K": [1.3, 1.3, 1.3, 1.3], "600 K": [1.4, 1.4, 1.4, 1.5], "900 K": [1.6, 1.6, 1.6, 1.6]}, "seebeck_mass_in_electron_masses": {"300 K": [5.6, 5.6, 5.6, 5.4], "600 K": [4.9, 4.9, 4.9, 4.7], "900 K": [4.4, 4.4, 4.4, 4.2]}, "highest_power_factor_over_relaxation_time_1e10_W_per_m_K2_s": {"300 K": 41, "600 K": 76, "900 K": 96}, "doping_at_that_power_factor_per_cm3": {"300 K": 8e+20, "600 K": 1e+21, "900 K": 1e+21}, "seebeck_coefficient_at_that_power_factor_microvolt_per_K": {"300 K": -158, "600 K": -198, "900 K": -233}, "gap_of_these_bands_eV": 2.77}, "structure": {"cell": {"a": 5.123, "c": 13.504}, "sites": [["Zn", "6a", 0, 0, 0.25], ["Ti", "6b", 0, 0, 0], ["O", "18e", 0.376, 0, 0.25]], "relaxed_in": "r²SCAN", "starting_structure": "a guess, made by putting other elements into a known structure and scaling its cell"}, "ground_state": {"method": "r²SCAN", "program": "dft", "energy_above_hull_meV_per_atom": 67, "magnetic_order": "none"}, "notes_on_the_results": {"notes": ["The bands have a gap of 2.77 eV, against a gap of 2.77 eV without spin–orbit coupling.", "Within 0.3 eV of their bottom, the conduction bands have minima at the zone-boundary point k = (0, 0.5, 1) (3 valleys), at Γ (one valley, 0.03 eV higher), at Γ (one valley, 0.04 eV higher) and at Γ (one valley, 0.06 eV higher). Here k is in the reciprocal axes of the conventional cell. Valleys with a barrier of under 15 meV between them count as one.", "The highest power factor is sought among the dopings of 10¹⁷ to 10²¹ per cm³ that give the coefficient the carriers' own sign, and leave the Fermi level within 0.5 eV of the gap. At 600 and 900 K it is still rising at one of those limits.", "The remaining notes are on the crystal's structure and ground state.", "Another structure of this formula, one from the Materials Project in space group R-3, lies 58 meV per atom below the crystal."]}, "run_times": {"this_property": ["r²SCAN+SOC single point with band energies, 3 runs (10 atoms, 108 k-points): from 8 s (bands at 49 k-points) to 15 s (bands at 178 k-points) on 16 vCPUs (AMD EPYC), summing to 31 s.", "BoltzTraP2, band interpolation and Boltzmann transport (10 atoms, 13 bands, 292 irreducible k-points): 12 s on 4 vCPUs (Intel Xeon).", "BoltzTraP2, band interpolation and search for valleys (10 atoms, 13 bands, 292 irreducible k-points): 4 s on 4 vCPUs (Intel Xeon).", "Together these used 9.3 vCPU-minutes."]}}